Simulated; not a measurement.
{"formula": "SnGe3Cl8", "space_group": "P1", "property": "Bader charges", "method": {"name": "r²SCAN+rVV10, with Bader's analysis of the density", "program": "our DFT code", "known_error": "In our tests on over 100 crystals, our DFT code's and VASP's mean charges of an element differed by 0.01 e in the median, and by about 0.3 e at most, in perchlorates, where our DFT code's match a calculation with all the electrons."}, "notes": ["Sites are numbered by element in the order of the structure's list, and are given only where an element's atoms differ by 0.05 e or more.", "A Bader charge is not an oxidation state: in a salt it's usually smaller, and in an alloy it also counts how the atoms share the space.", "Our own script averages the atoms' charges, and gives any maximum of the density on a bond between two like atoms of a non-metal or metalloid to those atoms.", "The values leave out spin–orbit coupling.", "The remaining notes are on the crystal's structure and ground state.", "The gap of a halide in r²SCAN+rVV10 is typically 25 to 35% too narrow, by our tests."], "caution": "The crystal's structure or ground state is in some doubt; see the notes after the results.", "values": {"mean_charges_e": {"Sn": 1.34, "Ge": 1.17, "Cl": -0.61}, "charges_of_unlike_sites_e": {"Cl1": -0.63, "Cl2": -0.61, "Cl3": -0.56, "Cl4": -0.62, "Cl5": -0.57, "Cl6": -0.66, "Cl7": -0.59, "Cl8": -0.6}, "mean_basin_volumes_Å3": {"Sn": 26.0, "Ge": 20.7, "Cl": 31.0}}, "structure": {"cell": {"a": 5.571, "b": 8.42, "c": 10.413, "alpha": 116, "beta": 109.23, "gamma": 99.52}, "sites": [["Sn", "1a", 0, 0, 0], ["Ge", "1a", 0.0113, 0.1222, 0.5486], ["Ge", "1a", 0.3403, 0.6025, 0.9671], ["Ge", "1a", 0.3751, 0.775, 0.531], ["Cl", "1a", -0.0598, 0.0802, 0.3041], ["Cl", "1a", 0.1943, 0.3067, 0.9242], ["Cl", "1a", 0.1855, 0.4614, 0.6729], ["Cl", "1a", 0.4548, 0.711, 0.3154], ["Cl", "1a", 0.4792, 0.1139, 0.6247], ["Cl", "1a", 0.5066, 0.9533, 0.9146], ["Cl", "1a", 0.8328, 0.8158, 0.6785], ["Cl", "1a", 0.9126, 0.6471, -0.0556]], "relaxed_in": "r²SCAN+rVV10", "starting_structure": "a calculated one from the Alexandria database"}, "ground_state": {"method": "r²SCAN+rVV10", "program": "our DFT code", "energy_above_hull_meV_per_atom": 80, "magnetic_order": "none"}, "notes_on_the_results": {"notes": ["The basins leave out 13% of the cell, where the density is under 0.001 electrons per bohr³.", "The remaining notes are on the crystal's structure and ground state.", "The crystal's relaxation moved far from the starting structure."]}, "run_times": {"this_property": ["Our DFT code, r²SCAN+rVV10 single point with Bader charges (12 atoms, 112 k-points): 31 s on 16 vCPUs (Intel Xeon)."]}}